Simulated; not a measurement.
{"formula": "AgBi2NpO8", "space_group": "P-1", "property": "relaxed structure and formation energy", "method": {"name": "r²SCAN", "program": "dft", "known_error": "On compounds of Pa to Cm in our tests, with or without rVV10, it missed over 50 measured formation enthalpies by 0.07 to 0.08 eV per atom and 147 volumes by 2.2% on average."}, "notes": ["A learned potential took the relaxation's first steps, and DFT finished it. No distortion of lower symmetry was looked for, except any that an order of spins or orbitals brings, so the crystal may be unstable against one.", "The values with spin–orbit coupling rest on a further run, with no atom moved. All the others leave it out. With Pa to Cm we haven't tested the coupling's effect on the formation energy against measurement, and it can differ much between functionals and between programs.", "The hull is built from a list of measured and predicted phases of these elements, in the same method. Most of those were relaxed by a learned potential and then loosely by DFT, which in a few left the potential's cell as it was.", "In our tests the cohesive energies of 22 transition metals missed by 0.4 eV per atom on average, and a compound carries its elements' errors in proportion.", "In our tests the cohesive energies of Th to Cm missed by up to 1 eV per atom.", "Without spin–orbit coupling, which lowers free atoms of Tl, Pb, Bi and Po, the cohesive energy is too high.", "A label such as O1 counts that element's sites, in the structure's order.", "Our list of phases has no other structure of this formula, so none was compared.", "Neptunium has no stable isotope, so this crystal is radioactive.", "Where empty 5f levels set the gap, that in r²SCAN can be far narrower than a hybrid functional's, and we haven't tested it against measurement."], "caution": "Some of these results are doubtful; see the notes after them.", "values": {"formation_energy_eV_per_atom": -1.533, "energy_above_hull_meV_per_atom": 85, "cohesive_energy_eV_per_atom": 4.41, "band_gap_eV": 0.39, "gap_is_direct": false, "least_direct_gap_eV": 0.84, "density_g_per_cm3": 8.27, "volume_Å3_per_atom": 14.9, "magnetic_order": "none", "formation_energy_with_spin_orbit_eV_per_atom": -1.48, "band_gap_with_spin_orbit_eV": 0.3, "least_direct_gap_with_spin_orbit_eV": 0.78, "dimensions_of_bonding": 3, "is_polar": false, "nearest_neighbours_Å": {"Np–O": 1.87, "Ag–O": 2.01, "Bi–O": 2.16}, "neighbours": {"Ag": "4 O (2 at 2.01 and 2 at 2.02 Å) [AgO₄ square]", "Bi": "7 O (4 at 2.16 to 2.37 and 3 at 2.75 to 2.84 Å)", "Np": "6 O (2 at 1.87, 2 at 1.92 and 2 at 2.37 Å) [NpO₆ octahedron, uneven bonds, angles 83 to 97°]", "O1": "1 Np at 1.87 Å and 2 Bi at 2.75 and 2.84 Å", "O2": "1 Ag at 2.01 Å, 1 Bi at 2.17 Å and 1 Np at 2.37 Å", "O3": "1 Ag at 2.02 Å and 2 Bi at 2.16 and 2.29 Å", "O4": "1 Np at 1.92 Å and 2 Bi at 2.37 and 2.78 Å"}, "shortest_distances_of_other_pairs_Å": {"Bi–Bi": 3.55, "Ag–Bi": 3.66, "Bi–Np": 3.68, "Ag–Np": 3.71}, "lowest_mixture_of_other_formulas": [{"formula": "Bi2NpO6", "space_group": "Pca2_1", "share_of_atoms": 0.75, "formation_energy_eV_per_atom": -2.12, "structure_is_by_analogy": true}, {"formula": "AgO", "space_group": "P2_1/c", "share_of_atoms": 0.167, "formation_energy_eV_per_atom": -0.156, "structure_is_from": "the Materials Project"}, {"formula": "O2", "space_group": "C2/m", "share_of_atoms": 0.083, "formation_energy_eV_per_atom": -0.028, "structure_is_from": "the Materials Project"}], "energy_above_that_mixture_meV_per_atom": 85}, "structure": {"cell": {"a": 4.768, "b": 5.085, "c": 7.414, "alpha": 86.71, "beta": 90.61, "gamma": 85.21}, "sites": [["Ag", "1a", 0, 0, 0], ["Bi", "2i", 0.427, 0.4758, 0.7664], ["Np", "1b", 0, 0, 0.5], ["O", "2i", 0.1069, 0.284, 0.3528], ["O", "2i", 0.1868, 0.1321, 0.775], ["O", "2i", 0.2834, 0.6821, 0.0199], ["O", "2i", 0.3378, 0.7888, 0.4475]], "relaxed_in": "r²SCAN", "before_relaxation": {"source": "a calculated one from the Alexandria database", "space_group": "P-1", "cell": {"a": 4.977, "b": 5.174, "c": 7.326, "alpha": 85.96, "beta": 88.3, "gamma": 86.18}, "sites": [["Ag", "1a", 0, 0, 0], ["Bi", "2i", 0.4485, 0.4711, 0.763], ["Np", "1b", 0, 0, 0.5], ["O", "2i", 0.1505, 0.2561, 0.3388], ["O", "2i", 0.1672, 0.1493, 0.7576], ["O", "2i", 0.2996, 0.7016, 0.0109], ["O", "2i", 0.3232, 0.7588, 0.4708]]}}, "notes_on_the_results": {"notes": ["With a gap as narrow as this crystal's, r²SCAN can put the wrong valley lowest, as it does in Ge.", "Through its 4 O, Ag shares corners with 6 Bi and 2 Np. Through its 7 O, Bi shares edges with 2 Bi and 1 Np, and corners with 3 Ag, 2 Bi and 3 Np. Through its 6 O, Np shares edges with 2 Bi, and corners with 2 Ag and 6 Bi.", "The formation energy is relative to fcc Ag, rhombohedral Bi, α-Np and O₂ molecules.", "No moments survive from a start with parallel spins.", "The band gap is indirect, from the zone-boundary point k = (0.5, 0.5, 0) to the zone-boundary point k = (0, 0, 0.5). The least direct gap lies at the zone-boundary point k = (0.5, 0.5, 0). Here k is in the reciprocal axes of the conventional cell.", "Spin–orbit coupling changes the gap by at most a third, and on average narrows the direct gaps by under a third of the least one, so the bands are taken not to be inverted by it."]}, "run_times": {"relaxation_and_ground_state": ["The learned potential PET-OMat, first guess at the structure, which DFT may not use (12 atoms): 9 s on 4 vCPUs (AMD EPYC).", "r²SCAN single point, 2 runs (12 atoms): 18 s (64 k-points) and 82 s (60 k-points, spin-polarised) on 4 vCPUs (Intel Xeon).", "r²SCAN single point, 3 runs (12 atoms): from 18 s (216 k-points) to 40 s (60 k-points, spin-polarised) on 16 vCPUs (Intel Xeon), summing to 80 s.", "r²SCAN relaxation (12 atoms, 100 k-points, 15 steps): 72 s on 16 vCPUs (Intel Xeon).", "r²SCAN single point with band energies, 2 runs (12 atoms, 126 k-points): 10 s (bands at 29 k-points) and 51 s (bands at 355 k-points) on 16 vCPUs (Intel Xeon).", "r²SCAN+SOC single point with band energies, 2 runs (12 atoms, 64 k-points): 50 s (bands at 13 k-points) and 5.6 min (with a search for the band edges over many further k-points) on 16 vCPUs (Intel Xeon).", "Together these used 2.8 vCPU-hours."]}}